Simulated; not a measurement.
{"material": "amorphous SiO₂/largely crystalline HfO₂ with an oxide layer of 75% Ba and 25% Po", "family": "dipole layers between amorphous silica and largely crystalline hafnia", "design": {"dopant": "Ba", "codopant": "Po", "share": 25}, "added_cations_1e14_per_cm2": {"Ba": 5.44, "Po": 1.81}, "method": "Learned potentials made this structure. NEP89 quenched the two films, and PET-MAD relaxed them, and then, with every mass set to 25 u, melted the middle of the stack at 5000 K, held it at 3200 K for 4.5 ps, cooled it to 1400 K in 9 ps and then to 100 K, and relaxed it. r²SCAN at 500 eV (PAW, Γ point, dipole correction) then relaxed it for up to 12 steps, towards 0.12 eV/Å. Atoms tagged 0 stayed where the potentials put them, and those tagged 2 moved as one body. The undoped stacks' and crystalline oxides' values were calculated beforehand in the DFT code, with the same PAW files. A threshold shift is the vacuum step of a blank, which is the same stack with a layer of HfO₂, less this stack's.", "check_against_measurements": "This method missed its check: for six elements, differences between mean shifts were 0.32 V off, where 0.25 was allowed and predicting no change gives 0.44. That supports a large change's direction, and not its size. The other quantities are unchecked. No measured shift was compared for Ba. No measured shift was compared for Po.", "limits": "There is no silicon channel, gate metal or fixed charge, and the layer was put at the interface by hand. The potentials have no explicit long-range electrostatics. PET-MAD's energies favour large dipoles more than r²SCAN's do, so it probably exaggerates differences between layers. The slab's free faces can set its gap. The melt's height is fixed by an assumed volume for each oxide, which the added thickness mostly repeats.", "note": "This is one small glass. Its step scatters from glass to glass by 0.6 to 1.2 V, depending on the layer, so only the mean of many is a prediction. A state's shares are as the DFT code divides it among the atoms, and another division would give other shares.", "zero_of_the_shifts": "The blank only adds HfO₂ to HfO₂, which should shift nothing, yet its vacuum step lies 0.26 ± 0.05 V from that of the stack with no layer, for an unknown cause. So the zero of these shifts is unsure by about that much, and those from the blank were mostly more negative than the measured ones.", "threshold_shift_of_all_cells_V": {"mean": -1.208, "standard_error": 0.083, "cells": 128, "mean_from_the_stack_with_no_layer": -0.944}, "r2SCAN": {"vacuum_step_hafnia_less_silica_eV": -0.526, "slab_gap_eV": 3.899, "highest_filled_state_shares": {"O": 0.94, "Si": 0.02, "Hf": 0.01, "Ba": 0.01, "Po": 0.02}, "lowest_empty_state_shares": {"O": 0.48, "Si": 0.01, "Hf": 0.13, "Ba": 0.02, "Po": 0.37}, "threshold_shift_V": -0.442, "largest_force_left_eV_per_angstrom": 0.101, "dopants": {"Ba": {"effective_coordination_number": 6.02, "oxygen_bond_angstrom": 2.711, "share_of_its_oxygens_on_Si": 0.47, "share_of_its_oxygens_on_Hf": 0.63}, "Po": {"effective_coordination_number": 3.03, "oxygen_bond_angstrom": 2.018, "share_of_its_oxygens_on_Si": 0.17, "share_of_its_oxygens_on_Hf": 0.5}}, "Si_O_Si_bridges": 40, "oxygens_on_one_Si": 16, "O_O_bonds": 0}, "structure_from_the_learned_potentials": {"cell_angstrom": [10.5, 10.5, 30.0], "elements": "O O O Si O O Si O O Si Si Si O O Si Si O Si O Si O Si Si Si O O Si O Si O O O Si Si O O Si O O Si O O Si O O O O O O O O O O Si O Si Si O O Si O O O O O O O O Si O O O O Hf Hf O O O O O O O O Hf Hf O O Hf O O O Hf O O O O Hf Hf O O O O Hf O Hf O O O Hf O Hf Hf O O O O O Hf Hf Hf O O O Hf Hf O O Hf O Hf O O O Hf O Hf O O O O Hf O Hf O O Ba O Po O Ba O O O Po Ba O Ba Ba O O Ba O", "tags": "011011110011110001000010000011011101011110111101000011001110011110001010212112212221211212111111112222111222212212111221122122111222221121122211111111111111111111", "positions_angstrom": [[9.99, 1.163, 5.575], [6.51, 1.378, 11.114], [6.931, 7.539, 12.674], [6.334, 0.602, 7.365], [10.045, 8.161, 9.518], [7.823, 5.094, 12.828], [9.019, 2.585, 10.859], [0.87, 8.522, 11.56], [8.33, 4.993, 8.068], [7.31, 4.896, 9.332], [0.784, 1.702, 9.288], [4.267, 8.897, 9.923], [7.322, 9.369, 10.955], [0.139, 2.72, 10.497], [10.016, 8.405, 7.956], [2.273, 7.023, 7.185], [2.165, 5.665, 6.287], [7.806, 6.361, 11.916], [5.89, 4.426, 8.651], [10.462, 2.546, 6.364], [2.137, 4.033, 8.356], [7.879, 7.685, 6.142], [8.49, 1.969, 13.898], [8.198, 4.75, 6.451], [9.816, 9.944, 7.455], [5.176, 10.099, 6.813], [4.969, 8.501, 7.035], [7.59, 0.715, 6.346], [5.129, 0.734, 11.661], [7.197, 6.122, 10.38], [8.616, 7.689, 7.579], [2.676, 4.369, 10.89], [2.46, 2.365, 15.221], [0.059, 7.327, 10.768], [2.608, 6.528, 8.71], [8.036, 3.677, 10.194], [9.007, 10.452, 6.13], [0.625, 5.668, 17.31], [8.894, 0.428, 14.054], [7.402, 0.32, 10.24], [1.875, 0.372, 11.902], [3.49, 7.952, 6.59], [8.462, 8.791, 18.031], [9.356, 6.898, 11.753], [8.794, 1.1, 10.241], [5.534, 10.017, 12.74], [8.546, 9.016, 5.378], [3.749, 3.298, 15.39], [6.987, 0.029, 8.73], [0.841, 7.789, 7.234], [8.214, 6.169, 5.608], [1.482, 3.083, 6.004], [2.664, 9.016, 9.861], [6.167, 8.719, 11.914], [6.249, 7.796, 6.297], [5.566, 3.624, 7.252], [2.108, 5.184, 9.588], [4.895, 8.042, 11.155], [2.324, 1.889, 9.705], [2.477, 4.132, 6.772], [10.492, 2.224, 7.947], [9.029, 2.603, 12.451], [4.646, 10.444, 10.312], [0.599, 0.1, 9.626], [9.494, 2.899, 14.866], [5.664, 2.043, 7.565], [4.088, 3.887, 6.624], [4.992, 8.235, 8.624], [1.527, 9.823, 10.724], [6.736, 4.058, 6.204], [0.787, 5.933, 10.335], [9.41, 3.754, 6.021], [3.595, 0.444, 22.608], [8.945, 0.31, 20.449], [2.183, 5.701, 23.093], [2.519, 9.082, 20.859], [2.077, 7.289, 19.032], [8.803, 2.202, 24.573], [8.805, 9.198, 24.574], [2.3, 5.594, 20.993], [1.068, 0.452, 22.808], [6.319, 3.953, 22.808], [0.746, 9.202, 24.62], [6.219, 6.214, 19.21], [10.099, 0.451, 24.2], [7.66, 9.254, 21.038], [4.565, 6.284, 14.6], [2.184, 9.201, 23.093], [2.617, 3.98, 18.808], [8.804, 5.703, 24.575], [10.038, 5.866, 20.32], [8.737, 4.11, 20.35], [9.957, 8.163, 18.42], [1.786, 2.781, 13.702], [7.562, 5.841, 20.967], [2.618, 0.379, 18.74], [3.477, 7.301, 20.509], [1.527, 2.131, 18.913], [8.847, 7.446, 22.616], [3.554, 9.199, 24.566], [8.847, 0.447, 22.617], [0.745, 2.202, 24.621], [3.206, 10.312, 16.785], [6.926, 2.201, 14.113], [1.16, 5.406, 19.182], [6.32, 0.454, 22.808], [3.594, 3.948, 22.61], [1.066, 3.951, 22.805], [4.847, 7.451, 24.195], [10.464, 3.544, 19.343], [7.435, 9.202, 23.101], [2.182, 2.202, 23.092], [8.743, 5.366, 15.943], [5.993, 2.202, 24.621], [4.792, 5.532, 20.405], [8.112, 2.17, 20.813], [1.481, 9.255, 17.106], [4.846, 0.45, 24.193], [10.099, 3.951, 24.199], [2.334, 2.425, 11.673], [5.279, 5.935, 17.451], [1.068, 7.45, 22.807], [6.32, 7.453, 22.81], [3.72, 3.788, 20.555], [4.847, 3.951, 24.194], [5.994, 5.701, 24.622], [10.242, 9.129, 20.715], [9.892, 6.939, 16.422], [0.112, 0.713, 19.328], [7.434, 2.202, 23.1], [3.552, 2.199, 24.563], [3.554, 5.702, 24.565], [0.747, 5.7, 24.62], [10.099, 7.45, 24.199], [1.621, 2.265, 16.702], [8.977, 7.565, 20.565], [3.596, 7.447, 22.608], [5.079, 7.915, 19.561], [8.396, 8.516, 16.454], [8.844, 3.95, 22.617], [7.434, 5.702, 23.102], [5.993, 9.204, 24.621], [1.224, 9.309, 19.16], [7.675, 2.23, 16.863], [2.804, 0.739, 15.047], [5.382, 3.12, 17.404], [2.242, 2.332, 20.854], [9.161, 3.499, 16.829], [4.921, 0.6, 17.321], [5.027, 0.111, 20.099], [7.677, 7.613, 18.885], [5.064, 2.63, 19.912], [8.114, 10.233, 18.618], [3.722, 6.678, 16.289], [0.6, 9.77, 14.203], [0.25, 7.23, 14.768], [6.646, 10.388, 15.486], [5.439, 4.162, 13.462], [7.639, 4.534, 18.747], [4.232, 8.647, 16.227], [10.381, 4.938, 13.525], [4.2, 1.93, 12.17]]}, "structure_after_r2SCAN": {"cell_angstrom": [10.5, 10.5, 30.0], "elements": "O O O Si O O Si O O Si Si Si O O Si Si O Si O Si O Si Si Si O O Si O Si O O O Si Si O O Si O O Si O O Si O O O O O O O O O O Si O Si Si O O Si O O O O O O O O Si O O O O Hf Hf O O O O O O O O Hf Hf O O Hf O O O Hf O O O O Hf Hf O O O O Hf O Hf O O O Hf O Hf Hf O O O O O Hf Hf Hf O O O Hf Hf O O Hf O Hf O O O Hf O Hf O O O O Hf O Hf O O Ba O Po O Ba O O O Po Ba O Ba Ba O O Ba O", "tags": "011011110011110001000010000011011101011110111101000011001110011110001010212112212221211212111111112222111222212212111221122122111222221121122211111111111111111111", "positions_angstrom": [[9.99, 1.163, 5.575], [6.532, 1.375, 11.086], [6.95, 7.542, 12.672], [6.334, 0.602, 7.365], [10.048, 8.152, 9.511], [7.849, 5.087, 12.791], [9.036, 2.584, 10.822], [0.892, 8.515, 11.539], [8.33, 4.993, 8.068], [7.31, 4.896, 9.332], [0.796, 1.688, 9.272], [4.278, 8.9, 9.923], [7.345, 9.367, 10.952], [0.16, 2.714, 10.468], [10.016, 8.405, 7.956], [2.273, 7.023, 7.185], [2.165, 5.665, 6.287], [7.818, 6.367, 11.905], [5.89, 4.426, 8.651], [10.462, 2.546, 6.364], [2.137, 4.033, 8.356], [7.879, 7.685, 6.142], [8.504, 2.015, 13.854], [8.198, 4.75, 6.451], [9.816, 9.944, 7.455], [5.176, 10.099, 6.813], [4.969, 8.501, 7.035], [7.59, 0.715, 6.346], [5.157, 0.737, 11.644], [7.193, 6.123, 10.373], [8.616, 7.689, 7.579], [2.709, 4.373, 10.867], [2.512, 2.37, 15.094], [0.071, 7.326, 10.76], [2.608, 6.528, 8.71], [8.044, 3.668, 10.16], [9.007, 10.452, 6.13], [0.676, 5.655, 17.164], [8.903, 0.469, 13.982], [7.43, 0.313, 10.232], [1.903, 0.368, 11.866], [3.49, 7.952, 6.59], [8.59, 8.819, 17.841], [9.358, 6.911, 11.726], [8.82, 1.093, 10.214], [5.555, 10.025, 12.721], [8.546, 9.016, 5.378], [3.774, 3.334, 15.245], [6.987, 0.029, 8.73], [0.841, 7.789, 7.234], [8.214, 6.169, 5.608], [1.482, 3.083, 6.004], [2.678, 9.006, 9.838], [6.185, 8.718, 11.909], [6.249, 7.796, 6.297], [5.566, 3.624, 7.252], [2.115, 5.183, 9.583], [4.91, 8.046, 11.151], [2.342, 1.874, 9.652], [2.477, 4.132, 6.772], [10.492, 2.224, 7.947], [9.038, 2.627, 12.401], [4.646, 10.448, 10.306], [0.609, 0.087, 9.612], [9.523, 2.936, 14.791], [5.664, 2.043, 7.565], [4.088, 3.887, 6.624], [4.992, 8.235, 8.624], [1.543, 9.811, 10.704], [6.736, 4.058, 6.204], [0.792, 5.923, 10.332], [9.41, 3.754, 6.021], [3.725, 0.453, 22.417], [9.056, 0.319, 20.268], [2.312, 5.709, 22.902], [2.648, 9.089, 20.662], [2.192, 7.286, 18.847], [8.933, 2.211, 24.382], [8.935, 9.207, 24.383], [2.422, 5.605, 20.806], [1.197, 0.46, 22.617], [6.448, 3.961, 22.617], [0.875, 9.21, 24.429], [6.324, 6.253, 18.988], [10.229, 0.459, 24.009], [7.777, 9.254, 20.839], [4.466, 6.326, 14.398], [2.313, 9.209, 22.903], [2.716, 3.984, 18.628], [8.934, 5.711, 24.384], [10.146, 5.873, 20.145], [8.842, 4.125, 20.18], [10.074, 8.185, 18.242], [1.789, 2.775, 13.604], [7.662, 5.859, 20.761], [2.716, 0.384, 18.573], [3.596, 7.307, 20.316], [1.627, 2.132, 18.748], [8.976, 7.454, 22.425], [3.683, 9.207, 24.375], [8.977, 0.455, 22.426], [0.875, 2.21, 24.43], [3.313, 10.335, 16.624], [6.936, 2.248, 14.067], [1.266, 5.409, 19.017], [6.449, 0.462, 22.617], [3.724, 3.957, 22.419], [1.196, 3.959, 22.614], [4.976, 7.459, 24.004], [10.558, 3.54, 19.181], [7.565, 9.21, 22.91], [2.311, 2.21, 22.902], [8.776, 5.404, 15.815], [6.123, 2.21, 24.43], [4.897, 5.548, 20.165], [8.228, 2.183, 20.63], [1.608, 9.246, 16.927], [4.976, 0.458, 24.003], [10.229, 3.959, 24.008], [2.372, 2.41, 11.628], [5.404, 5.956, 17.208], [1.198, 7.459, 22.616], [6.45, 7.461, 22.619], [3.839, 3.803, 20.365], [4.976, 3.959, 24.003], [6.123, 5.709, 24.431], [10.357, 9.134, 20.538], [9.962, 6.935, 16.266], [0.218, 0.715, 19.148], [7.563, 2.211, 22.909], [3.682, 2.208, 24.373], [3.684, 5.711, 24.374], [0.876, 5.708, 24.429], [10.229, 7.459, 24.008], [1.676, 2.26, 16.559], [9.086, 7.579, 20.383], [3.726, 7.455, 22.418], [5.182, 7.933, 19.329], [8.54, 8.56, 16.261], [8.974, 3.958, 22.426], [7.564, 5.71, 22.911], [6.123, 9.212, 24.43], [1.343, 9.318, 18.992], [7.767, 2.218, 16.792], [2.885, 0.757, 14.895], [5.476, 3.143, 17.207], [2.372, 2.339, 20.67], [9.183, 3.552, 16.751], [5.005, 0.636, 17.185], [5.137, 0.138, 19.928], [7.801, 7.627, 18.67], [5.191, 2.657, 19.727], [8.234, 10.252, 18.432], [3.811, 6.737, 16.149], [0.601, 9.797, 14.184], [0.345, 7.209, 14.629], [6.731, 10.387, 15.411], [5.446, 4.196, 13.35], [7.788, 4.551, 18.536], [4.36, 8.675, 16.07], [10.448, 4.917, 13.419], [4.23, 1.942, 12.128]]}, "run_times": ["melt and quench of 2 cells with the learned potential PET-MAD, 64 runs (162 atoms): 1,970 to 12,846 s each on 4 vCPUs (AMD EPYC, Intel Xeon).", "r²SCAN relaxation, 128 runs (162 atoms): 371 to 2,532 s each on 16 vCPUs (AMD EPYC, Intel Xeon).", "HSE06 single point, 4 runs (162 atoms): 584 to 1,464 s each on 16 vCPUs (AMD EPYC, Intel Xeon)."]}